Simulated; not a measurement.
{"formula": "Rb2TeBr4F2", "space_group": "C2/m", "property": "band gap", "method": {"name": "HSE06, without phonons or spin–orbit coupling, but for the values that name the coupling", "program": "dft", "known_error": "In our tests on 150 semiconductors to which it gave 1 to 4 eV, HSE06 missed the measured gap by 0.3 eV on average, and was up to about 1 eV too narrow in ionic ones."}, "notes": ["HSE06's band edges were sought on its k-mesh, at points where the ground state's bands lie at or near their edges, and where its own levels pointed to a narrower gap. So a place that symmetry doesn't fix is usually taken from those bands, and is only rough.", "The change that spin–orbit coupling makes to the gap is from HSE06 made self-consistent with it.", "In our tests on 16 gaps under 4 eV, HSE06 with the coupling was 0.2 eV narrower than measured on average, and it can be 1 eV narrower in an ionic crystal.", "Coordinates of k are in the reciprocal axes of the conventional cell."], "structure": {"cell": {"a": 11.783, "b": 7.631, "c": 5.945, "beta": 103.31}, "sites": [["Rb", "4i", 0.3266, 0, 0.6729], ["Te", "2a", 0, 0, 0], ["Br", "8j", 0.1009, 0.2586, 0.7969], ["F", "4i", 0.143, 0, 0.2732]], "relaxed_in": "r²SCAN+rVV10", "starting_structure": "a calculated one from the Alexandria database"}, "values": {"band_gap_eV": 2.92, "gap_type": "indirect", "valence_top_at": "near k = (0.04, 0.52, −0.48)", "conduction_bottom_at": "zone-boundary point k = (0, 0, 0.5)", "least_direct_gap_eV": 3.23, "least_direct_gap_at": "zone-boundary point k = (0.5, 0.5, −0.5)", "band_gap_with_spin_orbit_eV": 2.79, "least_direct_gap_with_spin_orbit_eV": 3.09}, "ground_state": {"method": "r²SCAN+rVV10", "program": "dft", "energy_above_hull_meV_per_atom": 72, "band_gap_eV": 2.45, "band_gap_with_spin_orbit_eV": 2.32, "magnetic_order": "none"}, "run_times": {"this_property": ["HSE06 single point with band energies, 2 runs (9 atoms): 10 s (18 k-points, bands at 3 k-points) and 21 s (36 k-points, bands at 5 k-points) on 16 vCPUs (Intel Xeon).", "HSE06+SOC single point with band energies (9 atoms, 18 k-points, bands at 3 k-points): 1.8 min on 16 vCPUs (Intel Xeon).", "Together these used 37 vCPU-minutes."]}}